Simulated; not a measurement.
{"material": "amorphous Ga₄₃Sn₂₆In₂₅W₆ oxide", "nominal_atomic_percent": {"Ga": 15.81, "In": 9.19, "O": 63.24, "Sn": 9.56, "W": 2.21}, "how_its_cells_were_made": "The learned potential PET-MAD-S 1.6 cooled 6 melts of about 102 atoms (starting temperature 3600 to 3800 K) at 79 to 83 K/ps, with its pressure corrected to DFT's, to 45% of their starting temperature, and then to 300 K in a few ps. VASP, in r²SCAN+rVV10 without spin, then relaxed each glass's atoms and volume at 0 K. Springs kept the hot anions from pairing. So fast a quench leaves more disorder than a real glass has, and the composition may really crystallise or unmix.", "cells": 6, "density": {"method": "The volume that VASP's r²SCAN+rVV10 gave after the learned potential's quench.", "known_error": "It was 4% from the measured density (root mean square) in 45 oxide glasses and dense films.", "g_per_cm3": 6.17}, "thermal_conductivity": {"method": "Calculated by the harmonic theory of Allen and Feldman, in r²SCAN+rVV10 without spin, by our plane-wave PAW DFT code. That relaxed each cell's atoms again at its volume, to 0.003 eV/Å, and found its force constants by perturbation theory, at 500 eV and Γ. They were interpolated to 4×4×4 wavevectors, with the long-ranged forces of the Born charges. A mode's diffusivity sums its couplings to the others by the heat flux, and we gave that sum's delta function a Gaussian's standard deviation of 1 to 1.1 meV, which is four spacings of the lower half of the modes. The modes have Bose–Einstein statistics, and the structure is frozen at every temperature. Anharmonicity, the long free paths of sound waves, any electrons' heat and a film's interfaces are left out.", "known_error": "It usually reads low, and it failed its check on films. For about 55 bulk oxide glasses at room temperature, it gave a median 0.8 of the measured value, and 0.65 to 1.1 for eight in ten. About a quarter of those were measured as diffusivities, which we multiplied by our own heat capacities. For 19 oxide and nitride films the median was 0.8 too, but that range was 0.5 to 1.6, and it predicted the changes between one laboratory's films no better than assuming none. In–Zn and In–Ga–Zn oxides read 0.45 to 0.75, and no oxide of Hf or Zr could be checked. Other temperatures are nearly unchecked, and the cold values can be much lower still, as Si₃N₄'s was at 100 K.", "numerical_tests": "In tests on three to fourteen oxide cells each, other k-points, a higher cutoff or HSE06 moved the value at 300 K by under 2%. Twice the atoms moved Al₂O₃'s by 2%, and SiO₂'s by −1 ± 8%. VASP's force constants, with our own sum, agreed within 3% in two cells.", "cautions": ["Some of these results are doubtful; see the notes after them."], "at_300_k_w_per_m_k": 0.772, "its_standard_error_over_the_cells": 0.02, "by_cell_at_300_k_w_per_m_k": {"1": 0.718, "2": 0.79, "3": 0.701, "4": 0.782, "5": 0.867, "6": 0.776}, "thermal_diffusivity_at_300_k_mm2_per_s": 0.314, "by_temperature_w_per_m_k": {"100 K": 0.426, "150 K": 0.564, "200 K": 0.659, "250 K": 0.725, "300 K": 0.772, "400 K": 0.831, "500 K": 0.863, "600 K": 0.883}, "notes_on_the_results": {"cautions": ["In cell 1, some interpolated modes away from Γ are imaginary, and are left out."]}}, "minimum_thermal_conductivity": {"method": "Cahill and Pohl's formula, for comparison, with the speeds of sound from Voigt's averages of VASP's r²SCAN+rVV10 elastic constants. For those a learned potential proposed how the ions follow a strain.", "known_error": "For about 75 oxides and nitrides, the value at 300 K was a median 1.0 times the measured one, and 0.7 to 1.6 for eight in ten. Such cells' Young's moduli average about a fifth under the measured ones, so the speeds are probably a tenth low.", "longitudinal_and_transverse_speeds_km_per_s": [5.04, 2.59], "at_300_k_w_per_m_k": 0.93, "at_high_temperature_w_per_m_k": 1.0}, "thermodynamics": {"method": "Our harmonic sums over the same r²SCAN+rVV10 modes of our DFT code, at constant volume.", "known_error": "They weren't checked against measurements. They leave out anharmonicity, expansion, the glass transition and the configurational entropy.", "heat_capacity_j_per_g_k": {"100 K": 0.171, "150 K": 0.252, "200 K": 0.315, "250 K": 0.363, "300 K": 0.398, "400 K": 0.444, "500 K": 0.47, "600 K": 0.487}, "vibrational_entropy_at_300_k_j_per_k_and_mole_of_atoms": 20.3, "zero_point_energy_mev_per_atom": 68.5}, "vibrations": {"method": "Our sums over the same harmonic r²SCAN+rVV10 modes and Allen–Feldman diffusivities of our DFT code, with the cells pooled. A participation ratio is 1 where all atoms share a mode's energy equally.", "known_error": "They weren't checked against measurements. In four cells of various glasses, VASP's wavenumbers agreed within about 5 cm⁻¹ (root mean square). So small a cell describes the lowest band poorly, and overstates a localised mode's participation ratio.", "columns": ["per cent of the modes", "their mean diffusivity in mm²/s", "per cent of the conductivity at 300 K", "their mean participation ratio at Γ", "per cent of the infrared intensity at Γ, by the Born charges of every cell"], "by_wavenumber_per_cm": {"0 to 100": [9.5, 0.558, 22.1, 0.26, 1.2], "100 to 200": [20.0, 0.393, 31.8, 0.35, 5.6], "200 to 300": [17.4, 0.296, 19.4, 0.4, 13.8], "300 to 400": [12.4, 0.204, 8.6, 0.32, 14.5], "400 to 500": [10.6, 0.209, 6.5, 0.22, 21.0], "500 to 600": [10.8, 0.22, 5.8, 0.23, 19.8], "600 to 700": [9.6, 0.214, 4.1, 0.19, 13.0], "700 to 800": [6.9, 0.134, 1.5, 0.11, 6.2], "800 to 900": [2.0, 0.069, 0.2, 0.04, 3.8], "900 to 1000": [0.9, 0.022, 0.0, 0.03, 1.2], "1000 to 1100": [0.1, 0.003, 0.0, 0.02, 0.1]}}, "dielectric_response": {"method": "Perturbation theory in r²SCAN+rVV10 by our DFT code, on a shifted 2×2×2 mesh, with the ions' part from the harmonic modes at Γ. One soft mode can dominate that part in a cell, so these are medians over every cell.", "known_error": "These weren't themselves checked against measurements. In 356 oxide cells both constants were a median 2% above those of a method in VASP, whose static constant erred by about 25% against measured oxides. That one was 1.6 to 1.8 times too high for five of nine films with much La or Zr, and only 0.4 to 0.6 of the four highest measured constants, those of Nb₂O₅, SrTa₂O₆, LaLuO₃ and a bismuth borate.", "electronic_dielectric_constant": 4.05, "static_dielectric_constant": 15.0, "mean_born_charges_e": {"Ga": 3.05, "In": 3.35, "O": -2.07, "Sn": 4.07, "W": 5.8}}, "run_times": ["r²SCAN+rVV10 relaxation, perturbation theory with a field and Allen–Feldman sums in our DFT code, 6 runs (99 to 103 atoms): 564 to 695 s each on 16 vCPUs (AMD EPYC)."]}